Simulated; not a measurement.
{"property": "capture of carriers at a defect's level", "host": "monoclinic HfO₂", "formula": "HfO2", "space_group": "P2_1/c", "defect": "Sc on a site of Hf next to Ta on a site of Hf", "symbol": "Sc_Hf–Ta_Hf", "level": "(+1/0)", "series": ["Capture at the levels of Sc_Hf–Ta_Hf in monoclinic HfO₂", "Capture at the (+1/0) level of Sc_Hf in monoclinic HfO₂, alone and with a neighbouring defect", "Capture at the (+1/0) level of Ta_Hf in monoclinic HfO₂, alone and with a neighbouring defect"], "method": "Every value is calculated by DFT, and not measured, in our plane-wave PAW DFT code. Each is under its method's name: the screened hybrid HSE06; DD-r²SCAN, which is r²SCAN with a share of 1/ε∞ = 0.22 of unscreened exact exchange; the middle-range hybrid HISS; or plain r²SCAN, whose gap is too narrow. The cell has 144 sites, on r²SCAN's lattice, with one mean-value k-point and smooth cutoffs centred on 510 eV (HSE06 and HISS) and 540 eV (DD-r²SCAN and r²SCAN). Each charge's start came from a search of many sites, shapes and spins in r²SCAN and HSE06, on an earlier build. HSE06 relaxed those starts. To find two states that a downhill path joins, one charge's structure is then given the other charge and relaxed. Each method relaxed both states at those spins, and followed each along the line through the minima, with closed shells kept unpolarised. Lower electronic states were searched for at both minima's structures, and not at the other points. The points take a looser SCF tolerance than the default, which moved a test's energy by under 0.2 meV. Where the carrier leaves its orbital on the defect, the difference of the two curves is extended as a straight line. Levels have Kumagai and Oba's correction (Phys. Rev. B 89, 195205), and count from that method's own band edges. The ions beyond the cell are added, as a second vibration that a point charge displaces, to the relaxation energies, Huang–Rhys factors, light, barriers and cross-sections. Cross-sections follow Alkauskas, Yan and Van de Walle (Phys. Rev. B 90, 075202), on each method's anharmonic curves. All take HSE06's electron–phonon coupling with the bands within 26 meV of the edge, uncorrected for the cell's charge, and a point charge's Sommerfeld factor at HSE06's harmonic mean mass. That analysis is by our own code. There is no spin–orbit coupling, dispersion term, vibrational entropy or narrowing of the gap by vibrations.", "lab_check": {"result": "This kind missed most of the marks that were set before it was compared with measurements. Only its levels passed. The figures are HSE06's, mostly for Si, Ge and GaN, and no gate oxide or silicon nitride was checked.", "levels": "Passed in HSE06 and DD-r²SCAN, and missed in the other two. 55 of 57 were found, and missed by 0.13 eV on average (10% of the gap), and by up to 0.67. DD-r²SCAN's missed by 0.13, HISS's by 0.18 and r²SCAN's by 0.28. Differences within a host missed by 0.14 eV, which is 90% of their mean size, though those over 0.2 eV had the right sign in 93% of pairs. The only three in oxides (Ga₂O₃ and ZnO) were all about 0.4 eV too shallow (34 to 71% of their depth). HSE06's gaps of GaN and AlN are 8% too narrow, and the other hybrids' 5 to 16% too wide. Oxides' gaps may be further off.", "relaxation_energies": "Missed. 20 were too large by 0.17 eV on average (53% of the measured mean), as an offset and not a factor, and the other hybrids' were larger still. In GaN about 0.07 eV of that comes from how the measured ones are defined. Changes within a host were good to 28%, and those over 0.1 eV had the right sign in 96% of pairs. Ten phonon energies were 37% too low, largely as they leave out the ions beyond the cell.", "light": "Missed. All 16 energies were too low, by 0.45 eV on average (17%; DD-r²SCAN's missed by 12% and HISS's by 11%) and by up to 1.3 in ZnO, though changes over 0.2 eV within a host all had the right sign. Ten widths in GaN were within 11% on average, but their order was unreliable.", "cross_sections": "Missed badly. 30 of 44 got a value. The 16 that release under three times their relaxation energy were off by a median factor of 10, and by up to 10⁵. The other 14 were off by a median factor of about 6,000, and by up to 10¹⁰ or more, nearly all too low, as were all 7 at attractive centres.", "barriers": "Missed. The cross-sections' own had a value for only 11, which missed by 0.02 eV on average, or as much as their size. Of the 16 classical barriers on the curves, 8 were under 0.1 eV, and the rest were 0.12 to 2.3 eV. So a high barrier or a small cross-section here doesn't show that the real capture is slow."}, "known_error": "A random sample, of 69 levels of 25 defects, was repeated in HSE06 in a cell about twice as large, at one k-point. In gaps over 2 eV the levels moved by 0.3% of the gap on average, the relaxation energies by 1.5% of their mean and the barriers by 5% of theirs. In narrower gaps those were 1.3%, 7% and 27%, the last mostly in a few cases. Cross-sections typically moved under twofold, but at worst by over 10⁵ (in Ge). By the later, fuller set of those repeats, about one in nine distances between the minima, and one in seven Huang–Rhys factors, moved by 10% or more. Searching 26 crossings in all coordinates changed their barriers by about 20% of their mean, and lowered 5 by over 0.1 eV. In a small cell, VASP's HSE06 repeated 172 sums of the two relaxation energies to 0.3% of their mean in the wider gaps, and to 0.5% in the narrower. In one more it ended in another electronic state, and was 55% higher. A barrier that rests on an extended curve is rough. Searching 61 defects again, with three times the random moves, found a lower state at 7 of their 183 stable charges (4%).", "definitions": "Q is the mass-weighted distance along the straight line from the higher charge's minimum (x = 0) to the lower's (x = 1). A charge's relaxation energy is its energy at the other's structure above its own minimum. Its phonon energy is from the cell's curvature along Q about that minimum, and its Huang–Rhys factor counts the phonons in its relaxation. A barrier on the curves is the least classical energy at which the two states meet, with the carrier at its band's edge. Tunnelling or a crossing off the line can make a real activation energy far lower, and a repulsive centre's field adds to it. Marcus's is (released − λ)²/4λ, for the mean relaxation energy λ, where the two are within twofold. A capture is inverted if it releases more than the final charge's relaxation energy. Light's energies are vertical ones, between the level and that band's edge. They're given where they lie in the gap and both charges keep the carrier on the defect, and don't show that it glows. A width is at half height, for a Gaussian. It takes one vibration along the line for all those in the cell, and so is narrower than they would give wherever soft and stiff ones both take part. A cross-section is for direct capture by many phonons alone, into one final structure, and is the coefficient over √(3kT/m), with the density-of-states mass. It leaves out capture through excited or hydrogen-like states, other vibrations, Auger capture and light, so a real one can be far larger. The carrier is taken to be in its band, though many oxides trap holes by themselves. A host's atom between the sites, with an empty site beside it, has sometimes just swung aside by about 1 Å, with its bonds whole. A small v is a vacancy.", "notes_with_values_in_HSE06_unless_they_name_another_method": ["In this host HSE06 traps a hole with no defect, about 0.11 eV from its band's edge. So a defect binds one only by as much as its level is deeper than that.", "Some of these results are doubtful; see the notes after them."], "band_gap_eV": {"HSE06": 5.72, "DD-r²SCAN": 6.58, "HISS": 6.58, "r²SCAN": 4.59}, "level_above_valence_band_eV": {"HSE06": 0.43, "DD-r²SCAN": 0.92, "HISS": 0.96}, "distance_between_the_minima_u½Å": {"HSE06": 2.97, "DD-r²SCAN": 3.11, "HISS": 3.21}, "longest_move_of_an_atom_Å": {"HSE06": 0.15, "DD-r²SCAN": 0.16, "HISS": 0.17}, "part_of_each_relaxation_energy_from_ions_beyond_the_cell_eV": 0.28, "states": [{"charge": 1, "net_spin_μB": 1, "structure_in_HSE06": "One Ta lies on a 7-fold site of Hf, with 7 O at 1.94 to 2.22 Å. One Sc lies on a 7-fold site of Hf, with 7 O at 2.04 to 2.31 Å. Those two atoms are 3.34 Å apart.", "relaxation_is_a_rough_one_from_an_extended_curve_in": "HSE06, DD-r²SCAN and HISS", "relaxation_energy_eV": {"HSE06": 1.03, "DD-r²SCAN": 1.11, "HISS": 1.36}, "phonon_energy_meV": {"HSE06": 28, "DD-r²SCAN": 29, "HISS": 30}, "Huang_Rhys_factor": {"HSE06": 30.0, "DD-r²SCAN": 32.0, "HISS": 39.0}}, {"charge": 0, "net_spin_μB": 0, "structure_in_HSE06": "One Ta lies on a 7-fold site of Hf, with 7 O at 1.94 to 2.21 Å. One Sc lies on a 7-fold site of Hf, with 7 O at 2.04 to 2.31 Å. Those two atoms are 3.43 Å apart.", "relaxation_energy_eV": {"HSE06": 1.27, "DD-r²SCAN": 1.38, "HISS": 1.47}, "phonon_energy_meV": {"HSE06": 32, "DD-r²SCAN": 32, "HISS": 32}, "Huang_Rhys_factor": {"HSE06": 35.0, "DD-r²SCAN": 38.0, "HISS": 40.0}}], "electron_capture": {"reaction": "Sc_Hf–Ta_Hf(+1) + e⁻ → Sc_Hf–Ta_Hf(0)", "centre": "attractive", "energy_released_eV": {"HSE06": 5.29, "DD-r²SCAN": 5.66, "HISS": 5.62}, "barrier_on_the_curves_eV": {"HSE06": "over 2.5", "DD-r²SCAN": "over 2.5", "HISS": "over 2.5"}, "Marcus's_barrier_eV": {"HSE06": "over 2.5", "DD-r²SCAN": "over 2.5", "HISS": "over 2.5"}, "emitted_light_eV": {"HSE06": 4.02, "DD-r²SCAN": 4.29, "HISS": 4.15}, "its_width_at_0_K_eV": {"HSE06": 0.55, "DD-r²SCAN": 0.56, "HISS": 0.57}, "doubts_on_the_cross_section": "In HSE06 the capture releases over three times its relaxation energy, where one vibration gives far too little, and other routes usually take over. The coupling along the line is very weak, as it is where symmetry forbids it, so other vibrations, or a band just past the edge, may carry the capture. An attractive centre often captures much faster through its hydrogen-like states.", "direct_multiphonon_cross_section_at_300_K_cm²": {"HSE06": "under 1e-24", "DD-r²SCAN": "under 1e-24", "HISS": "under 1e-24"}, "in_HSE06": {"coupling_eV_per_u½Å": 0.002, "coupling_taken_at": "Sc_Hf–Ta_Hf(+1)", "Sommerfeld_factor_at_300_K": 10.0}}, "hole_capture": {"reaction": "Sc_Hf–Ta_Hf(0) + h⁺ → Sc_Hf–Ta_Hf(+1)", "centre": "neutral", "energy_released_eV": {"HSE06": 0.43, "DD-r²SCAN": 0.92, "HISS": 0.96}, "barrier_rests_on_an_extended_curve_in": "HSE06, DD-r²SCAN and HISS", "barrier_on_the_curves_eV": {"DD-r²SCAN": 0.01, "HISS": 0.03}, "Marcus's_barrier_eV": {"HSE06": 0.11, "DD-r²SCAN": 0.02, "HISS": 0.04}, "absorbed_light_that_frees_the_carrier_eV": {"HSE06": 1.7, "DD-r²SCAN": 2.29, "HISS": 2.43}, "doubts_on_the_cross_section": "A value over 1.4e-14 cm² passes what s-wave scattering allows at 300 K, so it only shows that the capture is very fast.", "direct_multiphonon_cross_section_at_300_K_cm²": {"HSE06": 4.9e-15, "DD-r²SCAN": 1.5e-13, "HISS": 5.7e-14}, "its_range_among_the_hybrids_in_decades": 1.5, "in_HSE06": {"coupling_eV_per_u½Å": 0.076, "coupling_taken_at": "Sc_Hf–Ta_Hf(+1)", "Sommerfeld_factor_at_300_K": 1.0, "coefficient_at_300_K_cm³_per_s": 3.2e-08, "cross_section_cm²": {"150 K": 1.9e-15, "450 K": 8e-15}, "its_activation_energy_near_300_K_eV": 0.04}}, "agreement_between_methods": {"the_level_lies": {"in the gap's lower half": "HSE06, DD-r²SCAN and HISS"}, "the_lower_barrier_on_the_curves_is": {"the hole's": "HSE06, DD-r²SCAN and HISS"}, "the_electron's_capture_is": {"inverted": "HSE06, DD-r²SCAN and HISS"}, "the_hole's_capture_is": {"not inverted": "HSE06, DD-r²SCAN and HISS"}, "range_of_λ_among_the_hybrids_as_percent_of_its_mean": 21}, "atoms_in_HSE06": {"orbital_that_takes_the_carrier": "By Löwdin's projections at x = 0.5 and one k-point, which can make like atoms differ, it has 57% on O10 (mostly p), 7% on O13 (mostly p), 7% on O14 (mostly p) and 6% on O4 (mostly p), and 6% on the half of the atoms that is furthest from the defect.", "bonds_and_near_distances_that_change_most_Å_from_+1_to_0": ["Hf1–O10 2.237 → 2.097", "O8–Sc1 2.169 → 2.307", "O10–Sc1 2.178 → 2.045", "Hf2–O10 2.143 → 2.018", "O15–Hf2 2.172 → 2.267", "Hf2–O16 2.088 → 2.181"], "columns": "atom | place at x = 0, in Å from the defect's middle | move to x = 1, in Å | moments at x = 0 and 1, in μB | Bader charges likewise", "nearest_atoms": ["Ta1 | -1.09 -1.24 -0.25 | 0.03 0.02 0.00 | 0.00 0.00 | 3.11 3.11", "Sc1 | 1.09 1.24 0.25 | 0.09 0.10 -0.05 | 0.00 0.00 | 2.18 2.18", "O1 | -2.24 0.16 0.43 | 0.01 0.01 -0.01 | 0.00 0.00 | -1.31 -1.31", "O2 | -2.71 -2.33 -0.52 | 0.01 0.02 0.01 | 0.00 0.00 | -1.32 -1.33", "O3 | 0.40 -0.21 -1.18 | 0.02 0.02 -0.01 | 0.00 0.00 | -1.36 -1.37", "O4 | 2.87 0.27 0.45 | 0.01 -0.04 0.03 | 0.04 0.00 | -1.34 -1.35", "O5 | -0.47 -2.68 1.09 | 0.01 0.00 0.00 | 0.00 0.00 | -1.38 -1.38", "O6 | -1.81 -0.62 -2.08 | 0.01 0.01 0.00 | 0.00 0.00 | -1.33 -1.34", "O7 | 1.89 2.01 2.05 | 0.00 -0.02 0.04 | 0.03 0.00 | -1.34 -1.35", "O8 | -0.01 -0.27 1.36 | 0.00 0.00 -0.01 | 0.00 0.00 | -1.38 -1.38", "O9 | -0.47 2.44 1.18 | 0.01 0.01 0.00 | 0.00 0.00 | -1.41 -1.41", "O10 | 2.39 2.80 -0.53 | -0.06 0.06 -0.02 | 0.77 0.00 | -0.85 -1.35", "O11 | -0.04 -2.79 -1.44 | 0.01 0.02 0.00 | 0.00 0.00 | -1.40 -1.40", "O12 | 0.05 2.38 -1.47 | -0.06 0.00 -0.01 | 0.00 0.00 | -1.41 -1.41", "Hf1 | 1.55 3.53 -2.48 | 0.03 -0.05 0.07 | 0.00 0.00 | 2.77 2.77", "O13 | 2.75 2.00 -3.10 | 0.01 -0.01 -0.07 | 0.05 0.00 | -1.34 -1.36", "Hf2 | 4.16 3.98 -0.26 | -0.14 -0.06 -0.01 | 0.01 0.00 | 2.76 2.77", "O14 | 2.84 5.34 0.47 | 0.03 0.10 -0.01 | 0.05 0.00 | -1.34 -1.36", "O15 | 5.19 4.99 1.37 | -0.02 -0.02 0.01 | 0.00 0.00 | -1.41 -1.41", "O16 | 5.64 5.06 -1.24 | -0.03 -0.02 0.00 | 0.00 0.00 | -1.40 -1.41"]}, "curves_in_HSE06": {"columns": "x | Q in u½Å | the cell's energy in eV above its own minimum, of Sc_Hf–Ta_Hf(+1) | of Sc_Hf–Ta_Hf(0). Brackets mark a point that the curve leaves out, as one charge's electrons are changing their state there or before it, and a dash one that wasn't obtained.", "points": ["-1.71 | -5.09 | 2.604 | 6.716", "-1.26 | -3.76 | 1.403 | 4.762", "-0.84 | -2.49 | 0.606 | 3.193", "-0.43 | -1.27 | 0.156 | 1.974", "0.00 | 0.00 | 0.000 | 0.991", "0.25 | 0.74 | 0.049 | 0.566", "0.50 | 1.49 | 0.181 | 0.256", "0.75 | 2.23 | (0.341) | 0.065", "1.00 | 2.97 | (0.430) | 0.000", "1.37 | 4.07 | (0.595) | 0.148", "1.74 | 5.16 | (1.038) | 0.612", "2.10 | 6.25 | – | 1.413", "2.47 | 7.35 | – | 2.616"]}, "host_crystal": {"primitive_cell_Å": ["5.1136 0.0000 -0.0068", "0.0000 5.1816 0.0000", "-0.8647 0.0000 5.2237"], "supercell_matrix": [[-1, 2, -1], [1, 2, 1], [2, -1, -1]], "nearest_image_Å": 12.4, "means_over_directions_in_r²SCAN": {"optical_permittivity": 4.55, "static_permittivity": 17.6, "mean_longitudinal_optical_phonon_meV": 83}, "masses_of_one_band_and_valley_in_HSE06": {"electron": {"density_of_states": 1.6, "harmonic_mean": 1.3}, "hole": {"density_of_states": 3.1, "harmonic_mean": 2.7}}}, "notes_on_the_results": {"notes_with_values_in_HSE06_unless_they_name_another_method": ["This Sc_Hf–Ta_Hf(0) lies 0.04 eV above the lowest that was found at that charge. The level between the two charges' lowest states is at 0.38 eV from the valence band's edge.", "In r²SCAN a carrier spread over the cell on relaxing, so there are no values.", "With no defect, this host traps two holes in HSE06 as an O–O bond, and this level is little deeper than that, if at all. "]}, "run_times": ["HSE06 relaxation and search for lower electronic states in our DFT code, 3 runs (144 atoms): 28 to 49 s each on one H100.", "HSE06 in our DFT code: both charges' relaxations, the points of both curves, and the searches for lower electronic states (144 atoms): 284 s on one H100.", "HSE06 relaxation of the perfect supercell, and band edges in the primitive cell, in our DFT code (144 atoms): 19 s on one H200.", "HSE06 electron–phonon couplings with the band edges in our DFT code (144 atoms): 133 s on one H100.", "DD-r²SCAN in our DFT code: both charges' relaxations, the points of both curves, and the searches for lower electronic states (144 atoms): 360 s on one H100.", "DD-r²SCAN relaxation of the perfect supercell, and band edges in the primitive cell, in our DFT code (144 atoms): 17 s on one H200.", "HISS in our DFT code: both charges' relaxations, the points of both curves, and the searches for lower electronic states (144 atoms): 321 s on one H100.", "HISS relaxation of the perfect supercell, and band edges in the primitive cell, in our DFT code (144 atoms): 49 s on one H200.", "r²SCAN in our DFT code: both charges' relaxations, the points of both curves, and the searches for lower electronic states (144 atoms): 1,388 s on 32 vCPUs (AMD EPYC 9755).", "r²SCAN relaxation of the perfect supercell, and band edges in the primitive cell, in our DFT code (144 atoms): 20 s on 32 vCPUs (AMD EPYC)."]}